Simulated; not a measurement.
{"title": "HF splitting its H–F bond over TiCl₂ and O, with H₂O as the proton's relay, on chlorinated rutile TiO₂(110), with 2.6 terminal Cl and 2.6 bridging Cl per nm², at site 2", "sort": "a cation's further halogenation", "process": "chemical etching, by neutral molecules or atoms in a vacuum, with no ions, light or solvent", "equation": "*TiCl₂ + *O + HF(g) + H₂O(g) → *TiCl₂–F + *O–H + H₂O(g), where F130 is shared with Ti103", "notation": "A star marks an atom that is bound to the rest of the solid, a dot a dangling bond, and (g) one molecule or atom in the gas. A cation is written with every halogen that touches it, shared ones included, and without its other anions, so that isn't its valence.", "surface": "chlorinated rutile TiO₂(110), with 2.6 terminal Cl and 2.6 bridging Cl per nm².", "molecules": ["HF, hydrogen fluoride", "H₂O, water"], "series": [{"series": "A molecule parts over two of the surface's atoms (the etchant: HF; the surface: chlorinated rutile TiO₂(110), with 2.6 terminal Cl and 2.6 bridging Cl per nm²; the site: 2; the cation's halogens: Cl₂; the atoms to which its halves are drawn: Ti and O)", "what_changes": "the proton's relay", "here": "H₂O"}, {"series": "A molecule parts over two of the surface's atoms (the etchant: HF; the proton's relay: H₂O; the cation's halogens: Cl₂; the atoms to which its halves are drawn: a cation and O)", "what_changes": "the surface and its site", "here": "chlorinated rutile TiO₂(110), with 2.6 terminal Cl and 2.6 bridging Cl per nm²; site 2, Ti and O"}], "method": {"slab": "The slab was cut from the bulk crystal, with 3 trilayers, of which the lowest is held. Some of the top layer's O were each exchanged for two Cl, at places that were sought with the learned potential PET-MAD and ranked in r²SCAN+rVV10. Its back has split water, which stands in for the crystal below. For this record DFT relaxed all but the 54 held atoms of the slab's 129 (Ti₃₆H₁₂O₇₅Cl₆), in a periodic cell of 10.97 by 10.97 Å at 72° (1.15 nm²) that is 27.5 Å high.", "dft": "Plane-wave PAW DFT, with a cutoff of 570 eV (around which the plane waves fade out), a 2×2 mesh of k-points shifted from Γ by 0.5 and 0.5 of a step, Gaussian smearing of 0.01 eV and a dipole correction. Each gas is one molecule in a box, at the same cutoff. Structures were converged on r²SCAN+rVV10's own forces, to 0.03 eV/Å unless a doubt says otherwise, by our optimiser, in which a learned potential only chooses the next point. Each energy is then a single point with a search for lower electronic states, magnetic ones included. The values in HSE06-D3(BJ), rev-vdW-DF2, RPBE and ωB97M-V are such single points on r²SCAN+rVV10's structures, and not those methods' own minima or saddles. RPBE has no dispersion term, so can put a state that dispersion binds, as it does a large adsorbed molecule, far too high.", "search": "Paths were searched with the potential PET-MAD (PET-MAD-S 1.6, learned from r²SCAN without spin), with D3(BJ) added. From 4 choices of reacting atoms it relaxed 179 poses with the bonds half made, tried to climb from 26 of them to saddles, and drove the bonds from 16 other starts, and found 9 paths, repeats included. 3 of the lowest paths were then tried in DFT. The record gives one that runs downhill from the gas if there is one, and otherwise the lowest, preferring those without side reactions. Each saddle has a negative curvature in DFT, and was followed down on both sides. A lower path, or another reaction altogether, may exist. Any barrier between the gas and the path's start wasn't searched for in DFT. Beside those counts, a second search from 40 new starts, with another learned potential, offered DFT one further path. The lowest product was also sought by a second search, from new starts.", "zero_point_terms": "They are harmonic, from the vibrations of 14 atoms at and around the reacting bonds, with all the others held.", "warnings": "The optimiser's points go through the program's interface for dynamics, which can warn of a trajectory's energy whenever the search jumps to an unrelated structure. A real change of electronic state at a given structure shows against its single point, and is then listed as a doubt."}, "known_errors": ["This sort of step hasn't been checked against measurements. Where 17 saddles from the same search were set against experiments, mostly for small molecules on silicon and metals, r²SCAN+rVV10's energy from the gas was off by 0.38 eV on average (70% of their mean size), and too low in 16.", "In a random 44 steps with a whole barrier, a harder search from another seed moved that by a mean 0.04 eV (3%), and lowered no highest saddle by over 0.05 eV, but in two it found only a barrier 0.3 or 0.5 eV (5 or 48%) higher. Of eight with a partial or stray path, it lowered one by 1.05 eV (75% of those barriers' mean). Of 11 with no barrier, it gave a saddle in one. ", "Energies are electronic ones, extrapolated to no smearing, with no zero-point, thermal or entropy terms and no spin–orbit coupling. They hold for this slab and coverage, and the slab's size wasn't varied for this case."], "doubts": ["Some of these results are doubtful; see the notes after them."], "reacting_bonds": {"mechanism_searched": "The molecule's F goes to Ti. Its H goes to O. The proton goes by way of H₂O, which takes it and gives up one of its own.", "site_and_mechanism": "over two bonded atoms", "bonds_to_form": ["Ti107–F130", "O132–H131", "O114–H133"], "bonds_to_break": ["F130–H131", "O132–H133"], "bonds_free_to_break_or_stay": ["Ti107–O114"]}, "outcome": "One saddle was found on the path. The step's largest rise is from the adsorbed complex to the products apart. The reacting atom loses a halogen on the way, so the path doesn't end in the named product.", "values": [{"quantity": "barrier, for a later part of the step, on a path to another product", "definition": "The energy of the saddle less that of the adsorbed complex. The path itself starts 0.85 eV above the latter, and no barrier between those two was calculated.", "eV": {"r²SCAN+rVV10": 1.05, "HSE06-D3(BJ)": 1.15, "rev-vdW-DF2": 0.89, "RPBE": 0.78, "ωB97M-V": 1.16}, "agreement": "The slab's 4 methods with dispersion span 0.27 eV, or 26% of r²SCAN+rVV10's value.", "zero_point_term_to_add_eV": {"r²SCAN+rVV10": 0.0}}, {"quantity": "saddle's energy from the gas, for a later part of the step, on a path to another product", "definition": "The energy of the saddle less that of the reactants apart. It's negative where the saddle lies below the gas's level.", "eV": {"r²SCAN+rVV10": -1.28, "HSE06-D3(BJ)": -0.97, "rev-vdW-DF2": -1.04, "RPBE": 0.13, "ωB97M-V": -1.05}, "agreement": "The slab's 4 methods with dispersion agree on the sign, and span 0.31 eV, or 24% of r²SCAN+rVV10's value. RPBE, without dispersion, has the opposite sign to r²SCAN+rVV10.", "zero_point_term_to_add_eV": {"r²SCAN+rVV10": 0.16}}, {"quantity": "reverse barrier, for a part of the step, with further reactions", "definition": "The energy of the saddle less that of the path's end. It isn't that of the equation as written, since other bonds have changed too (in the path's end, Ti107–Cl122 parted).", "eV": {"r²SCAN+rVV10": 0.23, "HSE06-D3(BJ)": 0.3, "rev-vdW-DF2": 0.19, "RPBE": 0.26, "ωB97M-V": 0.33}, "agreement": "The slab's 4 methods with dispersion span 0.14 eV, or 61% of r²SCAN+rVV10's value.", "zero_point_term_to_add_eV": {"r²SCAN+rVV10": -0.06}}, {"quantity": "largest rise, with further reactions", "definition": "Each method's own largest rise from one state to a later one, between the reactants and the products, among the states that it calculated. In r²SCAN+rVV10 it's from the adsorbed complex to the products apart. It isn't that of the equation as written, since other bonds have changed too (in the surface after the step, Ti107–Cl122 parted).", "eV": {"r²SCAN+rVV10": 1.69, "HSE06-D3(BJ)": 1.68, "rev-vdW-DF2": 1.48, "RPBE": 0.88, "ωB97M-V": 1.64}, "agreement": "The slab's 4 methods with dispersion span 0.21 eV, or 12% of r²SCAN+rVV10's value.", "zero_point_term_to_add_eV": {"r²SCAN+rVV10": -0.01}}, {"quantity": "adsorption energy", "definition": "The energy of the adsorbed complex less that of the reactants apart. It's negative where the gas binds, before it reacts. Only places near the reacting sites were searched.", "eV": {"r²SCAN+rVV10": -2.33, "HSE06-D3(BJ)": -2.13, "rev-vdW-DF2": -1.93, "RPBE": -0.65, "ωB97M-V": -2.21}, "agreement": "The slab's 4 methods with dispersion agree on the sign, and span 0.40 eV, or 17% of r²SCAN+rVV10's value. RPBE, without dispersion, has the same sign as r²SCAN+rVV10.", "zero_point_term_to_add_eV": {"r²SCAN+rVV10": 0.16}}, {"quantity": "reaction energy, with further reactions", "definition": "The energy of the products apart less that of the reactants apart. It's negative where the step releases energy. The surface after was relaxed from this path's end, and may not be in its lowest form. It isn't that of the equation as written, since other bonds have changed too (in the surface after the step, Ti107–Cl122 parted).", "eV": {"r²SCAN+rVV10": -0.64, "HSE06-D3(BJ)": -0.44, "rev-vdW-DF2": -0.45, "RPBE": 0.23, "ωB97M-V": -0.57}, "agreement": "The slab's 4 methods with dispersion agree on the sign, and span 0.20 eV, or 31% of r²SCAN+rVV10's value. RPBE, without dispersion, has the opposite sign to r²SCAN+rVV10.", "zero_point_term_to_add_eV": {"r²SCAN+rVV10": 0.14}}, {"quantity": "reaction energy before anything leaves, with further reactions", "definition": "The energy of the path's end less that of the reactants apart. It isn't that of the equation as written, since other bonds have changed too (in the path's end, Ti107–Cl122 parted).", "eV": {"r²SCAN+rVV10": -1.51, "HSE06-D3(BJ)": -1.27, "rev-vdW-DF2": -1.23, "RPBE": -0.13, "ωB97M-V": -1.38}, "agreement": "The slab's 4 methods with dispersion agree on the sign, and span 0.28 eV, or 19% of r²SCAN+rVV10's value. RPBE, without dispersion, has the same sign as r²SCAN+rVV10.", "zero_point_term_to_add_eV": {"r²SCAN+rVV10": 0.22}}, {"quantity": "desorption energy of what leaves, with further reactions", "definition": "The energy of the products apart less that of the path's end. It includes the surface's relaxation afterwards, and no barrier to it was searched for. It isn't that of the equation as written, since other bonds have changed too (in the surface after the step, Ti107–Cl122 parted; in the path's end, Ti107–Cl122 parted).", "eV": {"r²SCAN+rVV10": 0.87, "HSE06-D3(BJ)": 0.82, "rev-vdW-DF2": 0.78, "RPBE": 0.36, "ωB97M-V": 0.81}, "agreement": "The slab's 4 methods with dispersion agree on the sign, and span 0.09 eV, or 10% of r²SCAN+rVV10's value. RPBE, without dispersion, has the same sign as r²SCAN+rVV10.", "zero_point_term_to_add_eV": {"r²SCAN+rVV10": -0.07}}], "notes": ["No rate is given, since the barrier or the vibrations that were calculated don't support one."], "states": {"about": "All of these are r²SCAN+rVV10's, unless a key names another method. An atom's number is its place in the cell, and a bonded neighbour is any atom within about 1.3 times the sum of the covalent radii, which at a saddle can be a mere contact. Energies count from the surface before the step, with any arriving gas far away. An imaginary wavenumber is from DFT's curvature along a direction that the optimiser's model gave, so its size is a lower limit. Stiff vibrations are the harmonic ones above 1300 cm⁻¹, of the atoms around the reacting bonds alone. A slab's gap and edges are those of the whole thin slab at its k-points, surface states and underside included, so they aren't the material's own. Those points omit Γ, so they can overstate even the slab's gap, and serve only to compare states. Where a molecule has no bound empty level, its LUMO is a state of its box. The dipole is the whole cell's, and is positive where its positive end is on top.", "in_order": [{"state": "the surface before the step", "is": "a minimum", "lengths_Å": {"Ti107–O114": 2.01}, "bonded_neighbours_Å": {"Ti107": "O92 1.83, O96 1.84, O119 1.96, O114 2.01, Cl122 2.47, Cl126 2.50", "O114": "Ti102 1.94, Ti97 1.97, Ti107 2.01"}, "bader_charges_e": {"Ti107": 2.29, "O114": -1.23}, "gap_eV": {"r²SCAN+rVV10": 2.16, "HSE06-D3(BJ)": 3.14}, "band_edges_from_the_vacuum_eV": {"r²SCAN+rVV10": {"highest_filled": -8.24, "lowest_empty": -6.08}, "HSE06-D3(BJ)": {"highest_filled": -8.82, "lowest_empty": -5.68}}, "dipole_e_Å": -1.05}, {"state": "the first arriving gas", "is": "a molecule of HF", "lengths_Å": {"F130–H131": 0.92}, "stiff_vibrations_per_cm": [4095], "bonded_neighbours_Å": {"F130": "H131 0.92", "H131": "F130 0.92"}, "bader_charges_e": {"F130": -0.72, "H131": 0.72}, "homo_lumo_gap_eV": {"r²SCAN+rVV10": 9.73, "HSE06-D3(BJ)": 10.74}}, {"state": "the second arriving gas", "is": "a molecule of H₂O", "lengths_Å": {"O132–H133": 0.96}, "stiff_vibrations_per_cm": [1643, 3811, 3912], "bonded_neighbours_Å": {"O132": "H133 0.96, H134 0.96", "H133": "O132 0.96"}, "bader_charges_e": {"O132": -1.14, "H133": 0.57}, "homo_lumo_gap_eV": {"r²SCAN+rVV10": 7.22, "HSE06-D3(BJ)": 7.97}}, {"state": "the adsorbed complex", "is": "a minimum off the path, the lowest that was found with the gas whole, which may lie at another site", "energy_eV": -2.33, "lengths_Å": {"O132–H131": 3.92, "F130–H131": 1.01, "O132–H133": 0.97, "F130–Ti97": 2.14, "O132–Ti102": 2.13}, "stiff_vibrations_per_cm": [1623, 2500, 3387, 3722], "bonded_neighbours_Å": {"Ti97": "O85 1.83, O118 1.92, O117 1.92, O109 1.97, O114 1.98, F130 2.14", "Ti102": "O90 1.89, O111 1.90, O114 1.92, O120 1.98, O117 1.98, O132 2.13", "F130": "H131 1.01, Ti97 2.14", "H131": "F130 1.01", "O132": "H133 0.97, H134 0.98, Ti102 2.13", "H133": "O132 0.97"}, "bader_charges_e": {"Ti97": 2.37, "Ti102": 2.37, "F130": -0.75, "H131": 0.69, "O132": -1.2, "H133": 0.63, "sum over the atoms from the gas": 0.0}, "gap_eV": {"r²SCAN+rVV10": 2.32, "HSE06-D3(BJ)": 3.33}, "dipole_e_Å": -0.91, "other_bonds_since_the_reactants": "Ti97–F130 and Ti102–O132 formed"}, {"state": "the path's start", "is": "a minimum", "energy_eV": -1.48, "lengths_Å": {"Ti107–F130": 2.1, "O132–H131": 1.01, "O114–H133": 4.26, "F130–H131": 1.52, "O132–H133": 0.97, "Ti107–O114": 2.02}, "other_bonds_since_the_reactants": "Ti101–Cl122 and Ti103–F130 formed, and O89–Ti101, Ti103–Cl122 and Ti107–Cl122 parted"}, {"state": "the saddle", "is": "a saddle", "energy_eV": -1.28, "lengths_Å": {"Ti107–F130": 2.04, "O132–H131": 0.98, "O114–H133": 1.43, "F130–H131": 1.98, "O132–H133": 1.1, "Ti107–O114": 2.14}, "angles_deg": {"H131–F130–Ti107": 116, "O114–Ti107–F130": 81, "F130–H131–O132": 119, "H133–O132–H131": 102, "O132–H133–O114": 174, "Ti107–O114–H133": 104}, "imaginary_wavenumber_per_cm": 154, "stiff_vibrations_per_cm": [1555, 1701, 1740, 2776, 3638], "bonded_neighbours_Å": {"Ti107": "O96 1.82, O92 1.83, O119 1.89, O114 2.14, F130 2.04, Cl126 2.47", "O114": "Ti97 2.03, Ti102 2.04, Ti107 2.14", "F130": "Ti103 1.99, Ti107 2.04", "H131": "O132 0.98", "O132": "H131 0.98, H134 1.02, H133 1.10", "H133": "O132 1.10"}, "bader_charges_e": {"Ti107": 2.32, "O114": -1.29, "F130": -0.75, "H131": 0.66, "O132": -1.19, "H133": 0.65}, "gap_eV": {"r²SCAN+rVV10": 1.65, "HSE06-D3(BJ)": 2.57}, "dipole_e_Å": -0.86, "other_bonds_since_the_reactants": "Ti101–Cl122 and Ti103–F130 formed, and O89–Ti101, Ti103–Cl122 and Ti107–Cl122 parted"}, {"state": "the path's end", "is": "a minimum", "energy_eV": -1.51, "lengths_Å": {"Ti107–F130": 2.02, "O132–H131": 0.97, "O114–H133": 1.01, "F130–H131": 2.48, "O132–H133": 1.61, "Ti107–O114": 2.16}, "stiff_vibrations_per_cm": [1663, 2871, 3555, 3794], "bonded_neighbours_Å": {"Ti107": "O96 1.82, O92 1.83, O119 1.86, O114 2.16, F130 2.02, Cl126 2.48", "O114": "H133 1.01, Ti102 2.10, Ti97 2.11, Ti107 2.16", "F130": "Ti103 1.97, Ti107 2.02", "H131": "O132 0.97", "O132": "H131 0.97, H134 0.98", "H133": "O114 1.01"}, "bader_charges_e": {"Ti107": 2.32, "O114": -1.31, "F130": -0.73, "H131": 0.61, "O132": -1.19, "H133": 0.65}, "gap_eV": {"r²SCAN+rVV10": 1.63, "HSE06-D3(BJ)": 2.53}, "dipole_e_Å": -0.91, "other_bonds_since_the_reactants": "Ti101–Cl122 and Ti103–F130 formed, and Ti103–Cl122 and Ti107–Cl122 parted"}, {"state": "the surface after the step", "is": "a minimum", "lengths_Å": {"Ti107–F130": 2.02, "O114–H133": 0.97, "Ti107–O114": 2.2}, "stiff_vibrations_per_cm": [3646], "bonded_neighbours_Å": {"Ti107": "O92 1.82, O96 1.83, O119 1.84, O114 2.20, F130 2.02, Cl126 2.49", "O114": "H133 0.97, Ti97 2.13, Ti102 2.14, Ti107 2.20", "F130": "Ti103 1.96, Ti107 2.02", "H133": "O114 0.97"}, "bader_charges_e": {"Ti107": 2.31, "O114": -1.29, "F130": -0.72, "H133": 0.61}, "gap_eV": {"r²SCAN+rVV10": 1.6, "HSE06-D3(BJ)": 2.5}, "band_edges_from_the_vacuum_eV": {"r²SCAN+rVV10": {"highest_filled": -7.63, "lowest_empty": -6.03}, "HSE06-D3(BJ)": {"highest_filled": -8.16, "lowest_empty": -5.66}}, "dipole_e_Å": -1.02, "other_bonds_since_the_reactants": "Ti101–Cl122 and Ti103–F130 formed, and Ti103–Cl122 and Ti107–Cl122 parted"}, {"state": "the leaving gas", "is": "a molecule of H₂O", "lengths_Å": {"O132–H131": 0.96}, "stiff_vibrations_per_cm": [1641, 3811, 3912], "bonded_neighbours_Å": {"H131": "O132 0.96", "O132": "H134 0.96, H131 0.96"}, "bader_charges_e": {"H131": 0.57, "O132": -1.14}, "homo_lumo_gap_eV": {"r²SCAN+rVV10": 7.22, "HSE06-D3(BJ)": 7.97}}]}, "structures": {"about": "Positions in Å of the reacting groups and the atoms that hold them, with the vacuum along +z. The minima and saddles are r²SCAN+rVV10's. The slab is periodic in its plane, so two bonded atoms may be printed a cell apart.", "the path's start": "O92 9.06 2.58 13.51; O96 6.73 0.87 13.56; Ti97 11.00 -0.03 14.53; Ti102 8.60 -1.73 14.54; Ti103 10.37 3.60 14.75; Ti107 7.88 1.75 14.66; O114 9.08 0.14 14.89; O119 6.72 3.30 14.85; Cl126 6.79 0.85 16.65; F130 9.14 2.65 16.07; H131 9.95 2.53 17.35; O132 10.59 2.40 18.12; H133 10.25 1.69 18.69; H134 11.57 2.10 17.73", "the saddle": "O92 9.07 2.54 13.50; O96 6.78 0.84 13.58; Ti97 11.07 -0.08 14.48; Ti102 8.60 -1.74 14.55; Ti103 10.38 3.56 14.81; Ti107 7.87 1.80 14.67; O114 9.15 0.13 15.12; O119 6.72 3.29 14.83; Cl126 6.76 0.87 16.67; F130 9.10 2.68 16.05; H131 9.64 1.54 17.58; O132 10.06 0.68 17.40; H133 9.62 0.40 16.44; H134 11.06 0.88 17.33", "the path's end": "O92 9.07 2.55 13.50; O96 6.77 0.85 13.57; Ti97 11.10 -0.07 14.50; Ti102 8.60 -1.82 14.53; Ti103 10.39 3.53 14.84; Ti107 7.84 1.85 14.65; O114 9.08 0.14 15.08; O119 6.71 3.31 14.82; Cl126 6.75 0.89 16.66; F130 9.09 2.64 16.02; H131 9.64 1.09 17.87; O132 10.11 0.35 17.46; H133 9.32 0.23 16.06; H134 11.05 0.59 17.52"}, "notes_on_the_results": {"doubts": ["Binding on this face swings with the number of layers. On the bare slab, split water is bound about 0.1 eV (8%) more strongly than the mean for six and seven layers, and NH₃ within 2% of it. The slab's lowest empty level lies in its lower half, about 0.2 eV inside the upper half's gap. Its Cl are crowded, as close as about 3 Å, so taking one off also releases strain.", "The path's start lies 0.85 eV above the adsorbed complex. No path up to it was converged, so a higher saddle may lie there.", "At the path's start F130–H131 parted already. No saddle was located for that, and one may lie higher.", "By the path's end, Ti107–Cl122 parted too. The equation doesn't show that, and the energies include it.", "One of the potential's lowest adsorbed complexes reacted as DFT relaxed it, by this step or another, so there may be a way with no barrier.", "By the path's start Cl122 has already moved by over 1 Å, with Ti101–Cl122 formed, and Ti103–Cl122 and Ti107–Cl122 parted. No saddle was located for that, and one may lie higher.", "In the adsorbed complex, from which the barrier counts, the gas is bonded to Ti97 and Ti102 and not to the reacting site. It binds there by 2.33 eV in r²SCAN+rVV10, so much of that value may be its release, and not the reaction's own barrier."]}, "run_times": ["search for the step's paths with the learned potential PET-MAD and D3(BJ) (134 atoms): 3,782 s on 16 vCPUs (Intel Xeon).", "starts for a second search with the learned potential PET-MAD and D3(BJ) (134 atoms): 718 s on 8 vCPUs (AMD EPYC).", "searches for saddles and their ends with a learned potential, and not DFT (134 atoms): 188 s on one shared H100.", "single points on a second search's paths with the learned potential PET-MAD and D3(BJ) (134 atoms): 129 s on 4 vCPUs (Intel Xeon).", "r²SCAN+rVV10 relaxation, with the learned potential PET-MAD choosing the steps, 6 runs (129 to 134 atoms): 141 to 616 s each on 16 vCPUs (AMD EPYC, Intel Xeon, Intel Xeon 6975P-C).", "r²SCAN+rVV10 single point, with a search for lower electronic states, 9 runs (129 to 134 atoms): 245 to 633 s each on 16 vCPUs (AMD EPYC, Intel Xeon).", "r²SCAN+rVV10 relaxation of a molecule in the DFT code, with the learned potential PET-MAD choosing the steps, 3 runs (2 to 3 atoms): 11 to 17 s each on 8 vCPUs (AMD EPYC).", "r²SCAN+rVV10 single point of a molecule in the DFT code, with a search for lower electronic states, 3 runs (2 to 3 atoms): 12 to 17 s each on 8 vCPUs (AMD EPYC).", "r²SCAN+rVV10 search for saddles and their ends in the DFT code, with the learned potential PET-MAD choosing the steps (134 atoms): 2,909 s on 16 vCPUs (Intel Xeon 6975P-C).", "search for the lowest product with the learned potential PET-MAD and D3(BJ), 2 runs (131 to 134 atoms): 533 to 640 s each on 16 vCPUs (AMD EPYC).", "first guesses at the step's saddles with the learned potential PET-MAD and D3(BJ) (131 atoms): 317 s on 16 vCPUs (Intel Xeon).", "relaxations with a learned potential, and not DFT (131 atoms): 51 s on one shared H100.", "checks of the proposed structures with the learned potential PET-MAD and D3(BJ) (131 atoms): 41 s on 8 vCPUs (AMD EPYC).", "rev-vdW-DF2 single point of a molecule in the DFT code, with a search for lower electronic states, 3 runs (2 to 3 atoms): 9 to 13 s each on 8 vCPUs (AMD EPYC).", "RPBE single point of a molecule in the DFT code, with a search for lower electronic states, 3 runs (2 to 3 atoms): 6 s each on 8 vCPUs (AMD EPYC).", "HSE06-D3(BJ) single point of a molecule in the DFT code, with a search for lower electronic states, 3 runs (2 to 3 atoms): 11 to 12 s each on 8 vCPUs (AMD EPYC).", "ωB97M-V single point of a molecule in the DFT code, with a search for lower electronic states, 3 runs (2 to 3 atoms): 29 to 32 s each on 8 vCPUs (AMD EPYC).", "rev-vdW-DF2 single point, with a search for lower electronic states (129 atoms): 115 s on 16 vCPUs (AMD EPYC).", "RPBE single point, with a search for lower electronic states (129 atoms): 271 s on 16 vCPUs (AMD EPYC 9755).", "HSE06-D3(BJ) single point, with a search for lower electronic states (129 atoms): 2,242 s on 16 vCPUs (Intel Xeon).", "a run of the DFT code that needed more memory, 2 runs (129 to 131 atoms): 1,278 to 2,666 s each on 16 vCPUs (AMD EPYC, Intel Xeon).", "ωB97M-V single point, with a search for lower electronic states (129 atoms): 2,715 s on 32 vCPUs (Intel Xeon).", "rev-vdW-DF2 single points on 4 structures in the DFT code, with a search for lower electronic states (134 atoms): 947 s on 16 vCPUs (Intel Xeon).", "RPBE single points on 4 structures in the DFT code, with a search for lower electronic states (134 atoms): 853 s on 16 vCPUs (Intel Xeon).", "HSE06-D3(BJ) single points on 4 structures in the DFT code, with a search for lower electronic states (134 atoms): 5,475 s on 16 vCPUs (AMD EPYC).", "ωB97M-V single points on 4 structures in the DFT code, with a search for lower electronic states (134 atoms): 362 s on one H100.", "r²SCAN+rVV10 force constants by finite differences in the DFT code, 5 runs (129 to 134 atoms): 1,582 to 3,846 s each on 16 vCPUs (AMD EPYC, Intel Xeon).", "r²SCAN+rVV10 force constants by finite differences in the DFT code, 3 runs (2 to 3 atoms): 25 to 35 s each on 8 vCPUs (AMD EPYC)."]}